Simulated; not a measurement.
{"material": "bilayer NbTe₂Br₂", "family": "van der Waals bilayers", "design": {"layer": "NbTe2Br2"}, "joint": "bilayer NbTe₂Br₂", "method": "Two layers in vacuum, at 0 K, with their atoms and lattice relaxed in r²SCAN+rVV10 (PAW, 500 eV, and 700 eV for the lattice). They are also pressed up to 1.2 Å closer and relaxed again, and the lower minimum is kept. Stiffnesses are those between the layers' centres of mass, with each plane of atoms free to move as a whole, and that for shear is the mean of two directions. The parted layers keep the joint's lattice. Where a crystal has two unlike gaps that alternate, only one is calculated. Band gaps are found on a k-mesh, where any spin–orbit shift is r²SCAN's, and any shift to HSE06 is interpolated from a mesh that may be coarser. Energies and forces have no spin–orbit coupling or dipole correction. No other stacking, magnetic order or charge-density wave is sought.", "check_against_measurements": {"summary": "Against the shear modes of few-layer graphene, hBN and 18 stacks of chalcogenides, measured by Raman scattering or pump and probe, the mean shear stiffness was 38% off in a change between two of them, and it met the check's bar only without Bi₂Te₃ (Zhao et al., 2014), which had been set aside beforehand. It was too low in every case, and by 26 to 62% in the tellurides, among them MnBi₂Te₄ (Bartram et al., 2022), the only magnet or ternary, and one crystal's softer direction was threefold off (Froehlicher et al., 2017). Against breathing modes the normal stiffness was too low in 17 of 20 crystals, and most of its error is from Bi₂Te₃ and MnBi₂Te₄, whose measurements others contradict. The gap was 0.15 Å wider on average than 26 bulk crystals' (Crystallography Open Database), or 0.08 Å without the four whose outermost atoms are pnictogens. The work of separation missed its bar, and at 0.19 J/m² off in a change did no better than predicting none.", "properties": {"shear stiffness": {"bar": "met", "least_change_taken_as_resolved": "40%"}, "normal stiffness": {"bar": "missed, with an error in a change of 76% on all 20 crystals, against a bar of 28%, and 104% for predicting no change", "least_change_taken_as_resolved": "80%"}, "gap between the layers": {"bar": "missed, with an error in a change of 0.33 Å, against a bar of 0.15, and 0.64 for predicting no change", "least_change_taken_as_resolved": "0.35 Å"}}, "failed": {"work of separation": "an error in a change of 0.19 J/m², against a bar of 0.10 and 0.19 for predicting no change"}}, "start": "The layers began as they lie in a library's structure of the crystal, which a learned potential had relaxed. The library doesn't list that structure as measured. Their gap began at 2.63 Å. Once relaxed, they were pressed 1.2 Å closer and relaxed again, which led to the same energy, within 0.002 J/m².", "spins": "The calculation has no spin polarisation.", "k_mesh": [9, 9], "values": {"normal_stiffness_GPa_per_nm": 38.2, "breathing_mode_per_cm": 23.2, "breathing_mode_share_of_rigid_motion": 0.97, "shear_stiffness_GPa_per_nm": 10.7, "shear_modes_per_cm": [9.8, 13.9], "gap_between_outermost_nuclei_angstrom": 2.327, "nearest_atoms": "Te–Br", "nearest_distance_angstrom": 3.75, "work_of_separation_J_per_m2": 0.242, "rigid_pull_angstrom_and_J_per_m2": [[-0.3635, 0.037], [-0.1835, 0.008], [-0.0035, 0.0], [0.1765, 0.0054], [0.3565, 0.0187], [0.5365, 0.0363], [0.7165, 0.0554], [0.8965, 0.0747], [1.0765, 0.093]], "one_layer_as_it_lies_in_the_joint": {"method": "HSE06 plus r²SCAN's spin–orbit shift", "band_gap_eV": 1.43}, "bilayer": {"method": "HSE06 plus r²SCAN's spin–orbit shift", "band_gap_eV": 1.32}}, "structure_before_relaxing": {"lattice_angstrom": [[6.9416, 0.0, 0.0], [-3.4839, 6.1403, 0.0], [0.0, 0.0, 27.0]], "symbols": ["Nb", "Br", "Br", "Te", "Te", "Br", "Te", "Te", "Nb", "Br", "Nb", "Br", "Br", "Te", "Te", "Br", "Te", "Te", "Nb", "Br"], "positions_angstrom": [[0.561, 2.798, 9.784], [2.752, 1.751, 11.302], [6.232, 0.815, 11.301], [0.698, 4.353, 12.183], [2.715, 4.351, 8.78], [5.321, 1.756, 8.27], [-1.589, 4.36, 10.791], [0.429, 4.358, 7.388], [0.566, 5.913, 9.787], [1.859, 0.82, 8.268], [4.608, 1.013, 17.213], [3.315, 6.107, 18.732], [-0.147, 5.171, 18.73], [4.745, 2.568, 19.612], [-0.179, 2.567, 16.209], [-1.057, 6.111, 15.699], [2.459, 2.575, 18.22], [4.476, 2.573, 14.817], [-2.328, 4.129, 17.216], [2.423, 5.175, 15.698]], "layer": [0, 0, 0, 0, 0, 0, 0, 0, 0, 0, 1, 1, 1, 1, 1, 1, 1, 1, 1, 1]}, "structure": {"lattice_angstrom": [[6.7886, 0.0076, 0.0], [-3.4004, 6.1519, 0.0], [0.0, 0.0, 25.92]], "symbols": ["Nb", "Br", "Br", "Te", "Te", "Br", "Te", "Te", "Nb", "Br", "Nb", "Br", "Br", "Te", "Te", "Br", "Te", "Te", "Nb", "Br"], "positions_angstrom": [[0.451, 2.907, 9.423], [2.579, 1.834, 10.938], [5.998, 0.928, 10.928], [0.616, 4.47, 11.798], [2.581, 4.463, 8.404], [5.11, 1.846, 7.918], [-1.671, 4.461, 10.462], [0.306, 4.462, 7.049], [0.452, 6.018, 9.421], [1.719, 0.93, 7.918], [4.616, 0.931, 16.503], [3.349, 6.02, 18.006], [-0.042, 5.103, 18.006], [4.762, 2.488, 18.874], [-0.05, 2.481, 15.461], [-0.93, 6.022, 14.996], [2.486, 2.487, 17.519], [4.451, 2.479, 14.125], [-2.172, 4.035, 16.501], [2.489, 5.115, 14.985]], "layer": [0, 0, 0, 0, 0, 0, 0, 0, 0, 0, 1, 1, 1, 1, 1, 1, 1, 1, 1, 1]}, "run_times": ["r²SCAN+rVV10 relaxation of the lattice in the DFT code, 2 runs (20 atoms): 692 to 984 s each on 16 vCPUs (AMD EPYC, Intel Xeon).", "r²SCAN+rVV10 relaxation, 3 runs (10 to 20 atoms): 25 to 122 s each on 16 vCPUs (AMD EPYC).", "r²SCAN+rVV10 single points, 13 runs (20 atoms): 84 to 789 s each on 16 vCPUs (AMD EPYC, Intel Xeon).", "r²SCAN+rVV10 band edges, 4 runs (10 to 20 atoms): 17 to 68 s each on 16 vCPUs (AMD EPYC, Intel Xeon).", "r²SCAN spin–orbit band edges (10 atoms): 260 s on 16 vCPUs (Intel Xeon).", "HSE06 band edges, 2 runs (10 to 20 atoms): 87 to 450 s each on 16 vCPUs (AMD EPYC, Intel Xeon).", "r²SCAN spin–orbit band edges (20 atoms): 314 s on 60 vCPUs (AMD EPYC)."]}